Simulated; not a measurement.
{"material": "amorphous SiO₂/largely crystalline HfO₂ with an oxide layer of 75% Be and 25% Mg", "family": "dipole layers between amorphous silica and largely crystalline hafnia", "design": {"dopant": "Be", "codopant": "Mg", "share": 25}, "added_cations_1e14_per_cm2": {"Be": 5.44, "Mg": 1.81}, "method": "Learned potentials made this structure. NEP89 quenched the two films, and PET-MAD relaxed them, and then, with every mass set to 25 u, melted the middle of the stack at 5000 K, held it at 3200 K for 4.5 ps, cooled it to 1400 K in 9 ps and then to 100 K, and relaxed it. r²SCAN at 500 eV (PAW, Γ point, dipole correction) then relaxed it for up to 12 steps, towards 0.12 eV/Å. Atoms tagged 0 stayed where the potentials put them, and those tagged 2 moved as one body. The undoped stacks' and crystalline oxides' values were calculated beforehand in the DFT code, with the same PAW files. A threshold shift is the vacuum step of a blank, which is the same stack with a layer of HfO₂, less this stack's.", "check_against_measurements": "This method missed its check: for six elements, differences between mean shifts were 0.32 V off, where 0.25 was allowed and predicting no change gives 0.44. That supports a large change's direction, and not its size. The other quantities are unchecked. No measured shift was compared for Be.", "limits": "There is no silicon channel, gate metal or fixed charge, and the layer was put at the interface by hand. The potentials have no explicit long-range electrostatics. PET-MAD's energies favour large dipoles more than r²SCAN's do, so it probably exaggerates differences between layers. The slab's free faces can set its gap. The melt's height is fixed by an assumed volume for each oxide, which the added thickness mostly repeats.", "note": "This is one small glass. Its step scatters from glass to glass by 0.6 to 1.2 V, depending on the layer, so only the mean of many is a prediction. A state's shares are as the DFT code divides it among the atoms, and another division would give other shares.", "zero_of_the_shifts": "The blank only adds HfO₂ to HfO₂, which should shift nothing, yet its vacuum step lies 0.26 ± 0.05 V from that of the stack with no layer, for an unknown cause. So the zero of these shifts is unsure by about that much, and those from the blank were mostly more negative than the measured ones.", "threshold_shift_of_all_cells_V": {"mean": 0.016, "standard_error": 0.08, "cells": 127, "mean_from_the_stack_with_no_layer": 0.277}, "r2SCAN": {"vacuum_step_hafnia_less_silica_eV": -0.891, "slab_gap_eV": 4.477, "highest_filled_state_shares": {"Si": 0.0, "O": 0.95, "Hf": 0.04, "Mg": 0.0, "Be": 0.01}, "lowest_empty_state_shares": {"Si": 0.01, "O": 0.48, "Hf": 0.46, "Mg": 0.02, "Be": 0.03}, "threshold_shift_V": -0.649, "largest_force_left_eV_per_angstrom": 0.088, "dopants": {"Be": {"effective_coordination_number": 3.05, "oxygen_bond_angstrom": 1.566, "share_of_its_oxygens_on_Si": 0.28, "share_of_its_oxygens_on_Hf": 0.89}, "Mg": {"effective_coordination_number": 4.21, "oxygen_bond_angstrom": 2.044, "share_of_its_oxygens_on_Si": 0.8, "share_of_its_oxygens_on_Hf": 0.8}}, "Si_O_Si_bridges": 40, "oxygens_on_one_Si": 16, "O_O_bonds": 0}, "structure_from_the_learned_potentials": {"cell_angstrom": [10.5, 10.5, 28.0], "elements": "Si O Si O O O O Si Si Si O Si Si O O O O O Si O O O Si Si O O Si O O Si Si O Si O O O O O Si O O Si O O O O O Si Si O O O O Si Si O O O O O O Si Si O O O O Si O Si O O O Hf Hf O Hf Hf O Hf Hf O O O O O O O O O Hf Hf Hf O O O O O O O Hf Hf Hf Hf O O O O Hf O O O Hf O O Hf O O O O O Hf O O O O O Hf O O O O Hf O Hf Hf Hf Hf O O O O O Hf Mg Mg Be O O O O O Be Be Be O O O Be Be", "tags": "1111100100001101100111010101011000010011100001010010110000011100101110112221112112112111112221111212111212121111121222121121221211121111121112211111111111111111", "positions_angstrom": [[6.294, 6.898, 9.644], [2.338, 5.044, 13.671], [0.98, 2.567, 10.218], [3.924, 1.768, 12.299], [7.245, 0.392, 9.84], [4.228, 0.771, 6.067], [3.615, 0.023, 8.422], [10.426, 6.492, 10.236], [8.544, 1.323, 6.183], [1.654, 8.799, 6.687], [7.317, 7.693, 6.164], [6.32, 3.353, 6.219], [5.821, 5.794, 12.458], [7.632, 3.739, 9.492], [10.498, 6.438, 8.608], [6.411, 5.947, 10.963], [9.622, 5.127, 10.725], [3.289, 8.769, 6.518], [4.272, 9.977, 7.037], [9.478, 7.764, 10.624], [0.47, 9.432, 12.166], [1.761, 0.257, 14.143], [1.027, 1.058, 5.899], [6.136, 3.168, 9.258], [3.034, 5.487, 8.084], [5.77, 2.306, 10.599], [7.544, 6.204, 6.807], [1.262, 6.664, 11.038], [8.376, 9.32, 8.047], [5.458, 1.448, 11.964], [8.769, 3.751, 10.609], [3.107, 3.1, 7.193], [0.102, 6.146, 7.029], [7.594, 2.522, 5.635], [7.888, 10.376, 5.767], [9.854, 2.568, 10.243], [9.104, 5.886, 6.5], [1.35, 9.315, 8.229], [1.143, 9.298, 13.656], [9.763, 10.324, 9.972], [2.769, 2.769, 14.443], [2.081, 4.222, 7.729], [1.308, 1.248, 7.504], [0.946, 4.78, 6.721], [2.177, 1.953, 5.12], [1.374, 3.133, 11.71], [8.712, 1.345, 7.828], [6.904, 9.736, 10.938], [7.343, 9.203, 6.767], [6.665, 4.953, 6.227], [6.366, 1.695, 13.358], [1.139, 9.95, 5.64], [6.626, 8.387, 10.135], [3.946, 5.467, 9.442], [8.544, 0.18, 8.952], [5.803, 9.532, 7.159], [6.145, 2.661, 7.698], [0.892, 7.412, 6.379], [7.179, 6.339, 8.386], [8.277, 3.446, 12.122], [1.459, 3.649, 9.116], [9.677, 9.249, 11.204], [2.012, 0.276, 8.616], [4.918, 3.121, 5.382], [3.432, 5.142, 10.98], [10.025, 1.533, 5.538], [1.701, 1.112, 9.978], [2.416, 4.224, 15.144], [5.039, 4.322, 9.19], [3.613, 2.255, 5.893], [4.697, 6.907, 9.339], [4.708, 6.911, 12.951], [2.018, 9.68, 21.031], [9.024, 8.008, 22.161], [0.285, 5.572, 20.553], [0.546, 6.106, 18.638], [9.069, 2.654, 19.967], [7.244, 3.716, 13.97], [9.033, 4.582, 21.058], [4.379, 8.205, 14.517], [5.309, 7.749, 18.295], [7.274, 6.764, 22.289], [6.682, 6.008, 18.388], [7.263, 1.121, 19.699], [5.522, 1.616, 21.735], [9.012, 1.937, 17.891], [7.163, 7.747, 15.197], [3.714, 8.864, 18.844], [10.348, 8.978, 14.602], [7.57, 2.69, 15.786], [3.765, 0.281, 21.568], [7.266, 0.28, 21.58], [5.521, 8.017, 22.154], [9.357, 7.47, 16.942], [3.786, 3.665, 19.53], [6.528, 5.026, 15.588], [0.238, 8.873, 18.846], [3.776, 9.203, 22.871], [10.155, 2.075, 14.048], [9.024, 1.612, 21.751], [0.372, 0.288, 17.952], [8.611, 8.95, 15.651], [3.642, 0.234, 17.796], [3.784, 5.575, 20.551], [3.716, 6.322, 18.499], [2.023, 1.616, 21.733], [5.807, 9.812, 17.803], [2.013, 7.11, 20.354], [7.029, 4.234, 17.355], [0.125, 1.109, 19.787], [9.031, 4.522, 17.191], [5.924, 2.447, 17.846], [2.058, 2.682, 19.948], [5.535, 4.589, 21.048], [9.106, 4.329, 14.463], [0.263, 0.278, 21.578], [5.515, 7.109, 20.349], [3.774, 6.762, 22.292], [5.276, 4.282, 12.832], [0.27, 9.198, 22.88], [2.427, 8.261, 13.675], [7.202, 0.82, 17.526], [7.264, 9.201, 22.88], [0.307, 3.61, 19.546], [2.034, 4.586, 21.05], [0.275, 6.758, 22.298], [4.004, 1.122, 19.706], [7.289, 5.573, 20.551], [2.022, 1.569, 18.183], [8.738, 9.74, 17.617], [7.436, 0.112, 15.507], [5.523, 9.681, 21.019], [3.243, 3.607, 12.432], [1.874, 6.835, 16.633], [9.614, 2.852, 15.921], [0.049, 5.867, 16.822], [5.522, 2.675, 19.968], [2.02, 8.012, 22.16], [7.142, 5.84, 13.385], [7.333, 3.72, 19.479], [1.973, 9.671, 17.284], [9.027, 7.105, 20.353], [9.018, 9.676, 21.034], [1.972, 7.876, 18.421], [2.606, 6.615, 12.333], [10.187, 3.604, 12.922], [9.407, 8.405, 18.272], [3.842, 0.786, 15.947], [5.621, 10.352, 11.662], [4.496, 7.443, 16.367], [5.291, 9.789, 14.225], [0.925, 4.156, 15.874], [3.4, 6.162, 16.84], [7.015, 6.297, 14.869], [2.977, 1.216, 14.806], [0.087, 0.997, 16.115], [3.515, 4.822, 16.102], [8.211, 9.571, 11.922], [6.338, 0.398, 14.403], [0.484, 1.009, 14.65]]}, "structure_after_r2SCAN": {"cell_angstrom": [10.5, 10.5, 28.0], "elements": "Si O Si O O O O Si Si Si O Si Si O O O O O Si O O O Si Si O O Si O O Si Si O Si O O O O O Si O O Si O O O O O Si Si O O O O Si Si O O O O O O Si Si O O O O Si O Si O O O Hf Hf O Hf Hf O Hf Hf O O O O O O O O O Hf Hf Hf O O O O O O O Hf Hf Hf Hf O O O O Hf O O O Hf O O Hf O O O O O Hf O O O O O Hf O O O O Hf O Hf Hf Hf Hf O O O O O Hf Mg Mg Be O O O O O Be Be Be O O O Be Be", "tags": "1111100100001101100111010101011000010011100001010010110000011100101110112221112112112111112221111212111212121111121222121121221211121111121112211111111111111111", "positions_angstrom": [[6.28, 6.964, 9.59], [2.289, 5.146, 13.57], [0.991, 2.572, 10.204], [3.917, 1.844, 12.296], [7.25, 0.452, 9.823], [4.228, 0.771, 6.067], [3.615, 0.023, 8.422], [10.438, 6.519, 10.23], [8.544, 1.323, 6.183], [1.654, 8.799, 6.687], [7.317, 7.693, 6.164], [6.32, 3.353, 6.219], [5.811, 5.909, 12.376], [7.672, 3.777, 9.439], [10.498, 6.438, 8.608], [6.384, 5.99, 10.877], [9.707, 5.113, 10.748], [3.289, 8.769, 6.518], [4.272, 9.977, 7.037], [9.444, 7.751, 10.632], [0.444, 9.472, 12.101], [1.726, 0.413, 13.961], [1.027, 1.058, 5.899], [6.156, 3.24, 9.224], [3.034, 5.487, 8.084], [5.736, 2.398, 10.548], [7.544, 6.204, 6.807], [1.277, 6.725, 11.012], [8.376, 9.32, 8.047], [5.439, 1.523, 11.9], [8.801, 3.757, 10.562], [3.107, 3.1, 7.193], [0.102, 6.146, 7.029], [7.594, 2.522, 5.635], [7.888, 10.376, 5.767], [9.866, 2.56, 10.218], [9.104, 5.886, 6.5], [1.35, 9.315, 8.229], [1.153, 9.41, 13.573], [9.759, 10.314, 9.953], [2.792, 2.896, 14.371], [2.081, 4.222, 7.729], [1.308, 1.248, 7.504], [0.946, 4.78, 6.721], [2.177, 1.953, 5.12], [1.428, 3.209, 11.639], [8.712, 1.345, 7.828], [6.868, 9.794, 10.902], [7.343, 9.203, 6.767], [6.665, 4.953, 6.227], [6.398, 1.808, 13.229], [1.139, 9.95, 5.64], [6.61, 8.447, 10.09], [3.979, 5.53, 9.396], [8.544, 0.18, 8.952], [5.803, 9.532, 7.159], [6.145, 2.661, 7.698], [0.892, 7.412, 6.379], [7.179, 6.339, 8.386], [8.283, 3.524, 12.062], [1.447, 3.642, 9.089], [9.637, 9.252, 11.185], [2.012, 0.276, 8.616], [4.918, 3.121, 5.382], [3.47, 5.217, 10.924], [10.025, 1.533, 5.538], [1.702, 1.112, 9.977], [2.426, 4.353, 15.054], [5.095, 4.418, 9.106], [3.613, 2.255, 5.893], [4.689, 6.987, 9.26], [4.703, 7.031, 12.838], [2.02, 9.884, 20.792], [9.026, 8.213, 21.922], [0.287, 5.776, 20.313], [0.546, 6.308, 18.403], [9.081, 2.862, 19.74], [7.278, 3.882, 13.845], [9.036, 4.787, 20.819], [4.435, 8.398, 14.363], [5.332, 7.955, 18.084], [7.277, 6.968, 22.05], [6.707, 6.204, 18.186], [7.272, 1.31, 19.473], [5.524, 1.821, 21.496], [9.041, 2.117, 17.693], [7.162, 7.92, 15.056], [3.715, 9.066, 18.603], [10.391, 9.024, 14.529], [7.61, 2.874, 15.61], [3.767, 0.485, 21.329], [7.268, 0.485, 21.34], [5.524, 8.221, 21.915], [9.329, 7.651, 16.817], [3.785, 3.866, 19.294], [6.53, 5.211, 15.431], [0.251, 9.069, 18.65], [3.779, 9.407, 22.632], [10.256, 2.396, 13.876], [9.027, 1.817, 21.512], [0.356, 0.461, 17.73], [8.623, 9.109, 15.518], [3.623, 0.412, 17.564], [3.787, 5.78, 20.312], [3.718, 6.52, 18.286], [2.026, 1.821, 21.494], [5.839, 9.98, 17.598], [2.015, 7.314, 20.115], [7.049, 4.419, 17.173], [0.165, 1.328, 19.555], [9.049, 4.702, 17.038], [5.924, 2.623, 17.628], [2.057, 2.877, 19.7], [5.537, 4.793, 20.809], [9.132, 4.606, 14.351], [0.266, 0.483, 21.339], [5.517, 7.313, 20.109], [3.776, 6.966, 22.052], [5.29, 4.4, 12.787], [0.272, 9.403, 22.64], [2.47, 8.422, 13.562], [7.215, 0.996, 17.342], [7.266, 9.406, 22.64], [0.312, 3.819, 19.311], [2.036, 4.791, 20.81], [0.277, 6.962, 22.059], [3.985, 1.327, 19.468], [7.292, 5.777, 20.312], [2.02, 1.766, 17.905], [8.723, 9.916, 17.483], [7.496, 0.294, 15.34], [5.526, 9.886, 20.78], [3.262, 3.706, 12.378], [1.879, 6.998, 16.401], [9.654, 3.046, 15.762], [0.028, 6.067, 16.597], [5.51, 2.877, 19.74], [2.023, 8.216, 21.92], [7.165, 6.01, 13.243], [7.328, 3.906, 19.271], [1.959, 9.855, 17.054], [9.029, 7.31, 20.114], [9.02, 9.88, 20.794], [1.97, 8.064, 18.18], [2.638, 6.738, 12.286], [10.263, 3.98, 12.804], [9.39, 8.58, 18.149], [3.878, 0.8, 15.675], [5.557, 10.435, 11.545], [4.508, 7.608, 16.183], [5.425, 9.912, 14.021], [0.951, 4.299, 15.788], [3.416, 6.346, 16.649], [7.041, 6.469, 14.72], [2.996, 1.32, 14.58], [0.007, 1.112, 15.872], [3.547, 4.975, 15.965], [8.169, 9.597, 11.893], [6.417, 0.544, 14.243], [0.496, 1.247, 14.434]]}, "run_times": ["melt and quench of 2 cells with the learned potential PET-MAD, 64 runs (160 atoms): 1,995 to 9,053 s each on 4 vCPUs (AMD EPYC, Intel Xeon).", "r²SCAN relaxation, 128 runs (160 atoms): 138 to 1,126 s each on 16 vCPUs (AMD EPYC, Intel Xeon).", "HSE06 single point, 4 runs (160 atoms): 583 to 738 s each on 16 vCPUs (Intel Xeon)."]}